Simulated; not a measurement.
{"formula": "Mn2Bi3", "space_group": "R-3c", "property": "relaxed structure and formation energy", "method": {"name": "r²SCAN", "program": "dft", "known_error": "On magnetic metals in our tests, it missed measured formation enthalpies by 0.08 eV per atom and volumes by 2% on average. Its competing phases and elements may have used any of our builds. Put on one zero, their energies agreed within 0.13 meV per atom in nine of ten, but about one magnetic run in fifty ended in another state."}, "notes": ["A learned potential took the relaxation's first steps, and DFT finished it. No distortion of lower symmetry was looked for, except any that an order of spins or orbitals brings, so the crystal may be unstable against one.", "The hull is built from a list of measured and predicted phases of these elements, in the same method. Most of those were relaxed by a learned potential and then loosely by DFT, which in a few left the potential's cell as it was.", "In our tests the cohesive energies of 22 transition metals missed by 0.4 eV per atom on average, and a compound carries its elements' errors in proportion.", "Without spin–orbit coupling, which lowers free atoms of Tl, Pb, Bi and Po, the cohesive energy is too high.", "The states at the Fermi level are averaged over about 0.1 eV.", "Our list of phases has no other structure of this formula, so none was compared.", "r²SCAN can give a metal moments that are too large, or that the real one lacks, and can choose the wrong order.", "r²SCAN's large moments on Mn made several metals' volumes over 5% too large in our tests."], "structure": {"cell": {"a": 7.22, "c": 17.643}, "sites": [["Mn", "12c", 0, 0, 0.1686], ["Bi", "18e", 0.3474, 0, 0.25]], "relaxed_in": "r²SCAN", "before_relaxation": {"source": "a guess, made by putting other elements into a known structure and scaling its cell", "space_group": "R-3c", "cell": {"a": 6.953, "c": 16.769}, "sites": [["Mn", "12c", 0, 0, 0.1698], ["Bi", "18e", 0.3455, 0, 0.25]]}}, "values": {"formation_energy_eV_per_atom": 0.075, "energy_above_hull_meV_per_atom": 111, "cohesive_energy_eV_per_atom": 2.59, "band_gap_eV": 0.0, "states_at_fermi_level_per_eV_per_atom": 0.52, "unenhanced_sommerfeld_coefficient_mJ_per_K2_per_mol_of_atoms": 1.23, "density_g_per_cm3": 9.22, "volume_Å3_per_atom": 26.55, "magnetic_order": "ferromagnetic", "kind_of_order_is_decided_in_this_method": true, "net_moment_μB_per_formula_unit": 7.09, "formation_energy_with_spin_orbit_eV_per_atom": 0.083, "band_gap_with_spin_orbit_eV": 0.0, "states_at_fermi_level_with_spin_orbit_per_eV_per_atom": null, "dimensions_of_bonding": 3, "is_polar": false, "nearest_neighbours_Å": {"Mn–Bi": 2.8}, "neighbours": {"Mn": "6 Bi (3 at 2.80 and 3 at 2.89 Å) and 1 Mn at 2.87 Å", "Bi": "4 Mn (2 at 2.80 and 2 at 2.89 Å)"}, "shortest_distances_of_other_pairs_Å": {"Bi–Bi": 3.77}, "lowest_mixture_of_other_formulas": [{"formula": "MnBi", "space_group": "P6_3/mmc", "share_of_atoms": 0.8, "formation_energy_eV_per_atom": -0.045, "structure_is_from": "the Materials Project"}, {"formula": "Bi", "share_of_atoms": 0.2}], "energy_above_that_mixture_meV_per_atom": 111}, "notes_on_the_results": {"notes": ["The values with spin–orbit coupling rest on a further run, with no atom moved and the spins started along c. All the others leave it out. Its states at the Fermi level have no value with spin–orbit coupling, since the further runs, on their own k-points, don't agree well enough with the ground state.", "The formation energy is relative to antiferromagnetic δ-Mn (lower in r²SCAN than its usual form) and rhombohedral Bi."]}, "run_times": {"relaxation_and_ground_state": ["The learned potential PET-OMat, first guess at the structure, which DFT may not use (10 atoms): 11 s on 4 vCPUs (AMD EPYC).", "r²SCAN single point, 4 runs (10 atoms, spin-polarised): from 14 s (50 k-points) to 30 s (6×6×6 k-mesh, light settings) on 4 vCPUs (AMD EPYC), summing to 97 s.", "r²SCAN single point, 14 runs (spin-polarised): from 9 s (10 atoms, 6×6×6 k-mesh, light settings) to 56 s (20 atoms, 200 k-points) on 16 vCPUs (AMD EPYC), summing to 5.6 min.", "r²SCAN relaxation, 5 runs (spin-polarised): from 14 s (10 atoms, 162 k-points, 5 steps) to 54 s (20 atoms, 72 k-points, 6 steps) on 16 vCPUs (AMD EPYC), summing to 3.5 min.", "r²SCAN single point with band energies (10 atoms, 7×7×7 k-mesh, bands at 101 k-points, spin-polarised): 26 s on 16 vCPUs (AMD EPYC).", "r²SCAN single point with density of states (10 atoms, 4×4×4 k-mesh, 8×8×8 k-mesh for the density of states, spin-polarised): 15 s on 16 vCPUs (AMD EPYC).", "r²SCAN+SOC single point with density of states (10 atoms, 4×4×4 k-mesh, 8×8×8 k-mesh for the density of states): 28 s on 16 vCPUs (AMD EPYC).", "Together these used 2.9 vCPU-hours."]}}